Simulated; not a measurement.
{"formula": "Rb3TbSc2Se6", "space_group": "C2/m", "property": "orbital make-up of the electronic states", "method": {"name": "r²SCAN+rVV10, with Löwdin's projections of the states", "program": "our DFT code", "known_error": "In our tests on 61 crystals, our DFT code and VASP agreed within 0.05 eV on a centre and 1 point on a share nine times in ten, but another choice of orbitals often changes a share by 10 to 60% of itself, and typically moves a centre by 0.1 eV, or by 0.3 for an early metal's d and 0.7 for a metal's p."}, "notes": ["Our DFT code projects the states on free atoms' orbitals, made orthogonal by Löwdin's method, and our own script averages over energy, so counts and shares are approximate.", "A shell's centre is the mean energy of the middle 80% of its filled states, over all its element's atoms, and its marks are the means around their 10% and 90% points. Its count includes its share of the bonds, so a formally empty shell has one too.", "Energies are from the valence-band top, and states are counted down to −17 eV. A shell may have gaps between its marks, so its centre is a mean and needn't be a level. Weight in a distant band can pull a mark far out, and the centre too.", "The shares of the highest filled and the lowest empty state are means over any states that are degenerate with them. Those within 0.3 eV can differ, since a flatter band nearby can outweigh that state.", "The rest of the states lies in shells that aren't named, such as most elements' outer s, or in no orbital, as between the atoms. Most metals' empty p shells aren't projected on, so their neighbours' counts and shares take in part of that weight.", "The d shells of Tb and Sc are wide enough to take in part of the neighbours' states, so their weight in the filled states can be too high.", "These states are calculated without spin–orbit coupling, which would split Rb 4p and Se 4p.", "The remaining notes are on the crystal's structure and ground state.", "Tb is calculated as trivalent, with its 4f electrons held in the core, so their moment and levels are left out. Its PAW file is pslibrary's, regenerated with an added f projector that was set by agreement with VASP.", "The gap in r²SCAN+rVV10 is typically 20 to 30% too narrow, by our tests."], "values": {"filled_shells": {"Rb 4p": {"electrons_per_atom": 6.0, "centre_eV": -10.82, "lower_mark_eV": -11.4, "upper_mark_eV": -10.6}, "Tb 5d": {"electrons_per_atom": 1.8, "centre_eV": null, "lower_mark_eV": null, "upper_mark_eV": -1.3}, "Sc 3d": {"electrons_per_atom": 1.6, "centre_eV": null, "lower_mark_eV": null, "upper_mark_eV": -1.1}, "Se 4p": {"electrons_per_atom": 4.9, "centre_eV": -1.78, "lower_mark_eV": -3.0, "upper_mark_eV": -0.7}}, "shares_within_0.3_eV_of_the_valence_band_top_percent": {"Se 4p": 95, "Sc 3d": 2, "Tb 5d": 1, "the rest": 2}, "shares_within_0.3_eV_of_the_conduction_band_bottom_percent": {"Sc 3d": 62, "Tb 5d": 18, "Se 4p": 6, "the rest": 14}, "shares_of_the_highest_filled_state_percent": {"Se 4p": 99, "the rest": 1}, "shares_of_the_lowest_empty_state_percent": {"Sc 3d": 58, "Tb 5d": 20, "Se 4p": 5, "the rest": 18}}, "structure": {"cell": {"a": 7.047, "b": 12.203, "c": 8.209, "beta": 106.65}, "sites": [["Rb", "2a", 0, 0, 0], ["Rb", "4g", 0, 0.3368, 0], ["Tb", "2d", 0, 0.5, 0.5], ["Sc", "4h", 0, 0.167, 0.5], ["Se", "4i", 0.2174, 0, 0.6902], ["Se", "8j", 0.2369, 0.327, 0.6917]], "relaxed_in": "r²SCAN+rVV10", "starting_structure": "a calculated one from the Alexandria database"}, "ground_state": {"method": "r²SCAN+rVV10", "program": "our DFT code", "energy_above_hull_meV_per_atom": 7, "magnetic_order_without_4f_moments": "none"}, "notes_on_the_results": {"notes": ["Part of Tb 5d lies far down, among the s bands, which pull its lower mark down to −11.5 eV, and can pull its centre too, which comes out at −2.99 eV, so neither is given as a value.", "Part of Sc 3d lies far down, among the s bands, which pull its lower mark down to −7.5 eV, and can pull its centre too, which comes out at −2.00 eV, so neither is given as a value.", "The highest energy at which Rb 4p holds most of the states is −10.35 eV, and the next band begins 6.70 eV above that."]}, "run_times": {"this_property": ["Our DFT code, r²SCAN+rVV10 single point with density of states (12 atoms, 100 k-points, 700-point k-mesh for the density of states): 59 s on 16 vCPUs (Intel Xeon)."]}}